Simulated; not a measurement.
{"formula": "ZnIn2Te4", "space_group": "P-42m", "property": "effective masses", "method": {"name": "r²SCAN+rVV10 without spin–orbit coupling or phonons, as the bare bands' conductivity masses, averaged over each edge's carriers at 300 K", "program": "The DFT code and BoltzTraP2 26.3.1", "known_error": "In our tests against HSE06 with spin–orbit coupling, r²SCAN's mean masses were 8% off for the electrons of 12 semiconductors and 13% off for the holes of nine, which were mostly too light."}, "notes": ["A carrier's mass is the harmonic mean over directions.", "The distance to the next band is the least at one k-point, among the states within 0.1 eV of the edge.", "Spin–orbit coupling on its heavy atoms can change the masses markedly.", "Spin–orbit coupling splits a degenerate valence top, and can make the holes' density-of-states mass lighter.", "Coordinates of k are in the reciprocal axes of the conventional cell.", "The remaining notes are on the crystal's structure and ground state.", "Without spin–orbit coupling, a narrow gap in r²SCAN+rVV10 of a compound of Sb, Te, Hg or Tl can be too wide as well as too narrow.", "With spin–orbit coupling a gap in r²SCAN+rVV10 is usually too narrow, so it needn't be nearer the real one than the gap without."], "caution": "Some of these results are doubtful; see the notes after them.", "structure": {"cell": {"a": 6.19, "c": 6.115}, "sites": [["Zn", "1a", 0, 0, 0], ["In", "2f", 0.5, 0, 0.5], ["Te", "4n", 0.2647, 0.2647, 0.2139]], "relaxed_in": "r²SCAN+rVV10", "starting_structure": "a calculated one from the Alexandria database"}, "values": {"electron_mass_mₑ": 0.23, "electron_masses_by_direction_mₑ": {"in the ab plane": 0.24, "along c": 0.22}, "electron_density_of_states_mass_mₑ": 0.41, "effective_density_of_conduction_states_at_300_K_per_cm3": 6.6e+18, "conduction_bottom_at": "Γ", "distance_to_the_next_conduction_band_eV": 0.0, "hole_mass_mₑ": 0.55, "hole_masses_by_direction_mₑ": {"in the ab plane": 0.52, "along c": 0.62}, "hole_density_of_states_mass_mₑ": 1.3, "effective_density_of_valence_states_at_300_K_per_cm3": 3.6e+19, "valence_top_at": "Γ", "distance_to_the_next_valence_band_eV": 0.0}, "ground_state": {"method": "r²SCAN+rVV10", "program": "dft", "energy_above_hull_meV_per_atom": 0, "magnetic_order": "none"}, "notes_on_the_results": {"notes": ["Two bands meet at the valence top, to within 5 meV.", "With spin–orbit coupling the conduction bottom is at a point near k = (0.5, 0.48, 0.5), so the electrons' masses may differ from these."]}, "run_times": {"this_property": ["r²SCAN+rVV10 single point with band energies (7 atoms, 36 k-points, bands at 36 k-points): 12 s on 4 vCPUs (AMD EPYC).", "r²SCAN+rVV10 single point with band energies, 5 runs (7 atoms, 36 k-points): from 10 s (bands at 249 k-points) to 16 s (bands at 320 k-points) on 16 vCPUs (AMD EPYC), summing to 67 s.", "BoltzTraP2, band interpolation and Boltzmann transport (7 atoms, 5 bands, 678 irreducible k-points): 14 s on 4 vCPUs (Intel Xeon).", "Together these used 20 vCPU-minutes."]}}